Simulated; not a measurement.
{"formula": "K2DyBiTe4", "space_group": "P2/m", "property": "Bader charges", "method": {"name": "r²SCAN+rVV10, with Bader's analysis of the density", "program": "our DFT code", "known_error": "In our tests on ten compounds of lanthanides with 4f in the core, our DFT code's charge on the lanthanide was 0.03 to 0.08 e higher than VASP's, and no other element's differed by more."}, "notes": ["Sites are numbered by element in the order of the structure's list, and are given only where an element's atoms differ by 0.05 e or more.", "A Bader charge is not an oxidation state: in a salt it's usually smaller, and in an alloy it also counts how the atoms share the space.", "Our own script averages the atoms' charges, and gives any maximum of the density on a bond between two like atoms of a non-metal or metalloid to those atoms.", "The values leave out spin–orbit coupling.", "The remaining notes are on the crystal's structure and ground state.", "Dy is calculated as trivalent, with its 4f electrons held in the core, so their moment and levels are left out. Its PAW file is pslibrary's, regenerated with an added f projector that was set by agreement with VASP.", "Without spin–orbit coupling, the gap in r²SCAN+rVV10 of a compound of Pb, Bi or Po can be far wider than the real one, as it is in PbTe and Bi₂Te₃.", "With spin–orbit coupling a gap in r²SCAN+rVV10 is usually too narrow, so it needn't be nearer the real one than the gap without.", "The ground state's values with spin–orbit coupling are our DFT code's without it, plus the changes that VASP finds in r²SCAN, since our DFT code can't add it with our PAW files that hold 4f electrons in the core."], "caution": "The crystal's structure or ground state is in some doubt; see the notes after the results.", "structure": {"cell": {"a": 7.827, "b": 4.489, "c": 8.511, "beta": 107.63}, "sites": [["K", "1a", 0, 0, 0], ["K", "1e", 0.5, 0.5, 0], ["Dy", "1f", 0, 0.5, 0.5], ["Bi", "1g", 0.5, 0, 0.5], ["Te", "2m", 0.2328, 0, 0.7114], ["Te", "2n", 0.257, 0.5, 0.2861]], "relaxed_in": "r²SCAN+rVV10", "starting_structure": "a calculated one from the Alexandria database"}, "values": {"mean_charges_e": {"K": 0.79, "Dy": 1.8, "Bi": 0.91, "Te": -1.07}, "charges_of_unlike_sites_e": {"Te1": -1.15, "Te2": -1.0}, "mean_basin_volumes_Å3": {"K": 22.5, "Dy": 18.1, "Bi": 26.3, "Te": 48.9}}, "ground_state": {"method": "r²SCAN+rVV10", "program": "our DFT code", "energy_above_hull_meV_per_atom": 4, "magnetic_order_without_4f_moments": "none"}, "notes_on_the_results": {"notes": ["The remaining notes are on the crystal's structure and ground state.", "The ground state's band edges weren't searched for again with spin–orbit coupling, so its gap with that may be too wide."]}, "run_times": {"this_property": ["Our DFT code, r²SCAN+rVV10 single point with Bader charges (8 atoms, 140 k-points): 17 s on 4 vCPUs (AMD EPYC)."]}}